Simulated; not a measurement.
{"formula": "V12RhSi3", "space_group": "Pmmm", "property": "optical response and colour of a metal", "method": {"name": "r²SCAN", "program": "dft", "known_error": "In our tests on 21 metals, its reflectance near 633 nm missed the measured one by 4 percentage points in the median, but by 19 to 28 in copper, TiN and AuAl₂, and in an earlier test by 38 in VN."}, "notes": ["The spectrum is that of independent particles, without local fields or spin–orbit coupling. The free electrons' damping isn't calculated, but taken as 0.1 eV. The transitions between bands are smeared by 0.1 eV, and their lifetimes, which would smooth peaks and dips, are left out.", "A reflectance is a flat surface's at normal incidence, and the colour is that of its mirror reflection in daylight. They and ε are means over polarisations. The film is free-standing and has that mean ε, and the sunlight is AM1.5G. The sphere is far smaller than the wavelength, and a value for a range is a mean over photon energy.", "The lowest plasmon is taken as the first energy at which ε₁ rises through zero with an ε₂ under 2, or under 5 if that zero is sharp. The strongest peak of energy loss can lie far higher. Over 8 eV ε₁ often grazes zero, so the plasmon can be many eV wide, and another zero could have counted. Its energy hasn't been tested against measurement."], "structure": {"cell": {"a": 4.69, "b": 4.692, "c": 9.393}, "sites": [["V", "2m", 0, 0.2486, 0], ["V", "2n", 0, 0.2469, 0.5], ["V", "2s", 0.5, 0, 0.1204], ["V", "2s", 0.5, 0, 0.3697], ["V", "4x", 0.2481, 0.5, 0.2528], ["Rh", "1f", 0.5, 0.5, 0], ["Si", "1h", 0.5, 0.5, 0.5], ["Si", "2q", 0, 0, 0.2519]], "relaxed_in": "r²SCAN", "starting_structure": "a calculated one from the Alexandria database"}, "values": {"unscreened_plasma_energy_of_free_electrons_eV": 2.35, "least_unscreened_plasma_energy_over_polarisations_eV": 2.28, "polarisation_of_plasmon_and_onset": "none, as they are those of the mean ε", "lowest_plasmon_eV": 19.5, "interband_onset_eV": null, "reflectance_percent": {"450 nm": 59, "550 nm": 63, "633 nm": 64, "650 nm": 65}, "permittivity_at_633_nm": {"ε1": -5.7, "ε2": 32}, "interband_ε2": {"0.5 eV": 125, "0.75 eV": 70, "1 eV": 62, "1.25 eV": 50, "1.5 eV": 47, "2 eV": 31, "3 eV": 20, "5 eV": 9.8}, "plasmonic_quality_−ε1/ε2_at_633_nm": 0.18, "colour_CIELAB": {"L*": 83, "a*": 0, "b*": 3, "C*": 3}, "sunlight_absorbed_by_an_opaque_piece_percent": 34, "daylight_through_a_10_nm_film_percent": 15, "width_of_hyperbolic_range_eV": 0.0, "absorption_of_a_small_sphere_in_water_um2_per_um3": {"400 to 700 nm": 11, "700 to 1350 nm": 3.0}, "mean_interband_ε2_from_800_to_2500_nm": 65}, "ground_state": {"method": "r²SCAN", "program": "dft", "energy_above_hull_meV_per_atom": 2, "magnetic_order": "none"}, "notes_on_the_results": {"notes": ["The free electrons' plasma energy is 2.35 eV (2.4 along a, 2.4 along b and 2.3 along c). The mean ε₁ first rises through zero at 0.35 eV, but with an ε₂ of 171 that is too damped to count as a plasmon. The lowest zero that is sharp, or has little loss, is the plasmon at 19.50 eV.", "The mean ε₂ of the transitions between bands is already over 1 at 0.3 eV, the lowest energy that is looked at, so no onset is given. A clear window, in which it stays under 1 just above the plasmon, is looked for only where the plasmon lies under 5 eV.", "At 633 nm, depending on the polarisation, it reflects 65% along a, 65% along b and 63% along c, a contrast of 3 points by the unrounded values.", "The absorption of a small sphere of it in water has no strong, clear peak between 0.5 and 5 eV, but rises to 55 μm² per μm³ by 5 eV. The sphere's plasmon needs ε₁ near −3.5 and a small ε₂.", "From 1.06 eV to 1.52 eV, ε₁ is negative for one polarisation and positive for another, and that is the widest of several such stretches. But to count as hyperbolic it has to be larger in size than ε₂ in both, and no such range is 0.05 eV wide. Within that stretch it comes nearest at 1.28 eV, where ε is −4.6 + 48i along a, 4.2 + 49i along b and 3.0 + 50i along c."]}, "run_times": {"this_property": ["r²SCAN single point with independent-particle optics (16 atoms, 294 k-points, 147-point k-mesh for the optics, 225 bands, k·p interpolation between the k-points): 2.5 min on 4 vCPUs (AMD EPYC)."]}}